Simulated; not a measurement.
{"formula": "BaMgO2", "space_group": "Cmcm", "property": "doping limits", "method": {"name": "r²SCAN supercells of the charged native defects, at one k-point, corrected for their size, and set against HSE06's band edges", "program": "VASP 6.6.1, with our DFT code for the band edges and the permittivity, and pydefect 0.10.1 for the correction", "known_error": "Where two crystals' limits differed by 0.75 eV or more, the one with the lower value had reached the higher measured carrier density in 26 of 26 p-type pairs, mostly against three oxides, and 36 of 47 n-type ones, and in wide gaps the limits can be too hopeful by 0.7 eV or more."}, "notes": ["The limits are from vacancies of Ba, Mg and O; interstitial Ba, Mg and O; the antisites O on Ba, O on Mg, Ba on O and Mg on O. Net charges are in brackets, with any spin. With its electrons paired, each is taken at its usual charges, or, if it has none, at growing charges of both signs, up to one that is too great for it, and beyond 4 only as far as its ions' full charges lead. Unpaired electrons are tried where one of those states has a level for them. A listed state needn't be the defect's stable one anywhere in the gap, and at a high charge may include carriers that the host traps beside it. The supercell has 48 atoms, and its images lie 10.0 Å apart. There, at one mean-value k-point, away from Γ, VASP relaxed 74 defect structures with PBEsol, and then, with r²SCAN, each defect's best at each charge that it held. A relaxation stops, often at its first step in the second functional, once it is predicted to gain under 4 meV more in the first or 8 meV in the second, and that gain is counted. One that runs out of steps may have up to 50 meV left. The size correction (after Kumagai and Oba) uses a static permittivity of 13 to 21 by axis.", "A limit is the Fermi level at which the first of these native defects costs nothing, and says nothing of whether a dopant dissolves or is shallow.", "The remaining notes are on the crystal's structure and ground state.", "The gap in r²SCAN is typically 20 to 30% too narrow, by our tests."], "caution": "Some of these results are doubtful; see the notes after them.", "values": {"host_band_gap_eV": 4.68, "p_type_limit_above_valence_band_eV": null, "n_type_limit_below_conduction_band_eV": -0.23, "growth_for_these_limits": "the best for each doping"}, "structure": {"cell": {"a": 3.484, "b": 12.075, "c": 5.985}, "sites": [["Ba", "4c", 0, 0.3717, 0.25], ["Mg", "4c", 0, 0.1039, 0.25], ["O", "4a", 0, 0, 0], ["O", "4c", 0, 0.6887, 0.25]], "relaxed_in": "r²SCAN", "starting_structure": "a calculated one from the Open Quantum Materials Database"}, "ground_state": {"method": "r²SCAN", "program": "our DFT code", "energy_above_hull_meV_per_atom": 72, "magnetic_order": "none"}, "notes_on_the_results": {"notes": ["Aligned by the mean electrostatic potential, HSE06's valence-band top lies 0.77 eV below r²SCAN's, and its conduction-band bottom 0.25 eV above r²SCAN's, whose gap is 3.66 eV with the supercell's settings. The chemical potentials are bounded by the crystal's competing phases, calculated in our DFT code with r²SCAN at 0 K, and by O₂ at 1000 K and 1 bar, with free energies from CODATA and the NIST-JANAF tables. Any lower form of its own formula is ignored. These energies put the crystal 72 meV per atom above its competing phases of other formulas, so it is taken as level with them, which narrows the chemical potentials' range or fixes them. No growth is in equilibrium with so unstable a crystal. Its own atoms' chemical potentials are on average 0.07 eV higher than those that are used, and one element's may be many times that, which could shift a limit either way.", "p-type limit: not settled, since the whole cell rearranged around one form of Mg on O (4+), which might pin first. The structures that did settle put it at 0.16 eV or more, counted from the valence-band top into the gap. With the Fermi level at that value, the O vacancy (2+) costs nothing. This is with chemical potentials, counted from the elements at 0 K, of −4.42 eV for Ba, −4.85 eV for Mg and −1.10 eV for O, in equilibrium with O₂ gas at 1000 K and 1 bar, solid BaO from the Materials Project and solid MgO from the Materials Project.", "In that growth, with the Fermi level at the valence-band top, the formation energies, in the order in which the donors would pin it, are −0.32 eV for the O vacancy (2+), 1.56 eV for Ba on O (4+), 1.13 eV for interstitial Mg (2+), 2.27 eV for Mg on O (4+), 3.26 eV for Mg on O (3+, spin 1/2), 3.01 eV for O on Mg (2+), 4.70 eV for Ba on O (3+, spin 1/2), 2.06 eV for the O vacancy (+, spin 1/2), 4.15 eV for interstitial Ba (2+), 6.06 eV for Mg on O (2+), 3.18 eV for O on Mg (+, spin 1/2), 8.48 eV for Ba on O (2+) and 5.42 eV for interstitial Mg (+, spin 1/2). Around the O vacancy (2+), its 2 nearest Mg (at first 1.95 Å away) move about 0.35 Å outwards.", "n-type limit: −0.23 eV, counted from the conduction-band bottom into the gap, and so inside the band. Only with the Fermi level there would the Mg vacancy (2−) cost nothing. In a gap this wide, the error in that edge leaves it open whether n-type doping is hindered. This is with chemical potentials, counted from the elements at 0 K, of −0.06 eV for Ba, −0.49 eV for Mg and −5.46 eV for O, in equilibrium with solid BaO from the Materials Project, solid MgO from the Materials Project and solid Ba₂O from our own calculations. The limit depends on how stable solid Ba₂O really is, for which only a predicted structure was used.", "In that growth, with the Fermi level at the conduction-band bottom, the formation energies, in the order in which the acceptors would pin it, are 0.45 eV for the Mg vacancy (2−), 0.47 eV for the Ba vacancy (2−), 3.34 eV for O on Ba (4−), 2.46 eV for interstitial O (2−), 4.43 eV for O on Ba (3−, spin 1/2), 6.27 eV for O on Mg (4−), 6.23 eV for O on Mg (3−, spin 1/2), 11.73 eV for Ba on O (4−, spin 1), 6.03 eV for O on Ba (2−), 6.33 eV for O on Mg (2−), 7.30 eV for Mg on O (2−), 3.71 eV for the Mg vacancy (−, spin 1/2), 3.81 eV for interstitial O (−, spin 1/2), 9.92 eV for Ba on O (2−), 5.96 eV for Mg on O (−, spin 3/2), 9.13 eV for O on Mg (−, spin 1/2) and 10.30 eV for O on Ba (−, spin 1/2). Where a defect costs more at a greater charge, by these energies it never takes that charge with the Fermi level in the gap. Around the Mg vacancy (2−), its 4 nearest O (at first 1.95 to 2.02 Å away) move by 0.1 to 0.3 Å outwards.", "HSE06 often falls short in a gap this wide. DD-RSH-CAM, a hybrid whose exact exchange follows the crystal's screening in r²SCAN, puts the band edges 6.2 eV apart, by our DFT code and without spin–orbit coupling. In oxides that is often 0.5 eV or more too wide. With its edges in place of HSE06's, the same defects would give an n-type limit of 0.23 eV. In our tests on four oxides and nitrides, published n-type limits lay within about 0.2 eV of DD-RSH-CAM's, and three p-type ones between the two hybrids'.", "O on Ba (2+), O on Ba (+), O on Mg (4+), O on Mg (3+) and Ba on O (5+) are left out, since each doesn't hold that charge here, and takes electrons from the valence band or from distant atoms. Ba on O (−), Ba on O (3−), Mg on O (4−) and Mg on O (3−) are left out, since each doesn't hold that charge here, and gives electrons to the conduction band or to distant atoms. Whether a defect holds a charge was tested only in PBEsol or r²SCAN, so a state that is left out might be held with the Fermi level between r²SCAN's band edge and HSE06's. The n-type limit lies beyond r²SCAN's own band edge, so such a state could pin the Fermi level sooner. A hole or an electron in a wide orbital that is made of a band's own states is taken to move with that band's edge from r²SCAN to HSE06. The formation energies above include that change, which is 0.25 eV for interstitial Mg (+, spin 1/2), 0.77 eV for O on Ba (−, spin 1/2), 0.49 eV for Ba on O (2−), 0.25 eV for Ba on O (4−, spin 1) and 0.49 eV for Mg on O (2−).", "The remaining notes are on the crystal's structure and ground state.", "The crystal's relaxation began in space group Pnma with 16 atoms in the primitive cell, and ended within 0.03 Å of the higher symmetry of space group Cmcm.", "Another structure of this formula, one from the Materials Project in space group P3_121, lies 17 meV per atom below the crystal."]}, "run_times": {"this_property": ["Our DFT code, r²SCAN single point (8 atoms, 80 k-points): 7 s on 4 vCPUs (Intel Xeon).", "Our DFT code, HSE06 single point with band energies (8 atoms, 48 k-points, bands at 1 k-point): 15 s on 16 vCPUs (Intel Xeon).", "Our DFT code, r²SCAN single point with band energies (8 atoms, 162 k-points, bands at 4 k-points): 9 s on 4 vCPUs (Intel Xeon).", "Our DFT code, r²SCAN DFPT Γ-point phonons, permittivity and Born charges with their ground state (8 atoms, 80 k-points, further k-points of its own for the field's response): 12 s on 16 vCPUs (AMD EPYC).", "pydefect, finite-size charge corrections, 108 runs: 1 to 3 s each on 4 vCPUs, summing to 3.7 min.", "Our DFT code, r²SCAN DFPT permittivity and Born charges with their ground state (8 atoms, 80 k-points, further k-points of its own for the field's response): 18 s on 4 vCPUs (AMD EPYC).", "Our DFT code, RPA@r²SCAN dielectric matrix at one q-point with its ground state (8 atoms, 6 k-points, 1,130 empty bands, 150 eV screening cutoff): 18 s on 16 vCPUs (Intel Xeon).", "Our DFT code, DD-RSH-CAM single point (8 atoms, 48 k-points): 22 s on 16 vCPUs (Intel Xeon).", "Our DFT code, DD-RSH-CAM's screened stand-in single point with band energies (8 atoms, 48 k-points, bands at 1 k-point): 23 s on 16 vCPUs (Intel Xeon).", "Its runs, timed or not, include those on the perfect crystal, and any on an element, but not those behind its hull of competing phases."]}}